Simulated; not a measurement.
{"formula": "Ca2Cu4Ga3Sn", "space_group": "P-4m2", "property": "plasma frequency and Fermi velocity", "method": {"name": "r²SCAN", "program": "The DFT code and BoltzTraP2 26.3.1", "known_error": "In our tests on 28 metals, its plasma frequencies missed the measured ones by 13% in the median and were mostly too high, most of all in the magnets Fe and FeSn, at 1.7 and 2.6 times the measured."}, "notes": ["BoltzTraP2 interpolated the bands from 720 irreducible k-points. The sums over the Fermi surface are at 300 K, without spin–orbit coupling. The plasma frequency is Drude's, unscreened. All electrons are taken to have one mean free path λ, which isn't calculated. Correlations that make electrons heavier are left out."], "values": {"plasma_frequency_eV": 5.33, "rms_fermi_velocity_1e5_m_per_s": 7.17, "resistivity_times_mean_free_path_1e-16_ohm_m2": 13.2, "lowest_plasma_frequency_eV": 2.35, "highest_plasma_frequency_eV": 6.31, "resistivity_times_mean_free_path_along_best_axis_1e-16_ohm_m2": 9.53, "resistivity_times_mean_free_path_along_worst_axis_1e-16_ohm_m2": 56.2}, "structure": {"cell": {"a": 4.23, "c": 10.217}, "sites": [["Ca", "2g", 0, 0.5, 0.2382], ["Cu", "1a", 0, 0, 0], ["Cu", "1b", 0.5, 0.5, 0], ["Cu", "2g", 0, 0.5, 0.647], ["Ga", "1c", 0.5, 0.5, 0.5], ["Ga", "2g", 0, 0.5, 0.8833], ["Sn", "1d", 0, 0, 0.5]], "relaxed_in": "r²SCAN", "starting_structure": "a calculated one from the Alexandria database"}, "ground_state": {"method": "r²SCAN", "program": "dft", "energy_above_hull_meV_per_atom": 53, "magnetic_order": "none"}, "notes_on_the_results": {"notes": ["The plasma frequency is 6.31 eV in the ab plane and 2.35 along c, with a root mean square of 5.33. On their own k-mesh, these sums have 0.39 states per eV and atom at the Fermi level.", "The resistivity times λ is 9.53 × 10⁻¹⁶ Ω m² in the ab plane and 56.2 along c, with a harmonic mean of 13.2."]}, "run_times": {"this_property": ["r²SCAN single point with band energies (10 atoms, 256 k-points, bands at 50 k-points): 20 s on 4 vCPUs (AMD EPYC).", "r²SCAN single point with band energies, 6 runs (10 atoms, 256 k-points): from 17 s (bands at 126 k-points) to 40 s (bands at 320 k-points) on 16 vCPUs (AMD EPYC), summing to 3.1 min.", "BoltzTraP2, band interpolation and Boltzmann transport, 4 runs (10 atoms): from 6 s (6 bands, 50 irreducible k-points) to 12 s (7 bands, 288 irreducible k-points) on 4 vCPUs (AMD EPYC), summing to 33 s.", "Together these used 54 vCPU-minutes."]}}